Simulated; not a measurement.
{"formula": "TaRu2", "space_group": "Cmmm", "property": "orbital make-up of the electronic states", "method": {"name": "r²SCAN, with Löwdin's projections of the states", "program": "our DFT code", "known_error": "In our tests on 61 crystals, our DFT code and VASP agreed within 0.05 eV on a centre and 1 point on a share nine times in ten, but another choice of orbitals often changes a share by 10 to 60% of itself, and typically moves a centre by 0.1 eV, or by 0.3 for an early metal's d and 0.7 for a metal's p."}, "notes": ["Our DFT code projects the states on free atoms' orbitals, made orthogonal by Löwdin's method, and our own script averages over energy, so counts and shares are approximate.", "A shell's centre is the mean energy of the middle 80% of its filled states, over all its element's atoms, and its marks are the means around their 10% and 90% points. Its count includes its share of the bonds, so a formally empty shell has one too.", "Energies are from the Fermi level, and states are counted down to −12 eV, or −17 for Ta 5d. A shell may have gaps between its marks, so its centre is a mean and needn't be a level. Weight in a distant band can pull a mark far out, and the centre too.", "Densities of states are of both spins, and are converged to about 5%, except beside narrow peaks and in dips. Those at the Fermi level are averaged over about 0.1 eV, so beside a steep edge they take in its tail.", "The rest of the states lies in shells that aren't named, such as most elements' outer s, or in no orbital, as between the atoms. Most metals' empty p shells aren't projected on, so their neighbours' counts and shares take in part of that weight.", "These states are calculated without spin–orbit coupling, which would split Ta 5d."], "values": {"filled_shells": {"Ta 5d": {"electrons_per_atom": 3.8, "centre_eV": -2.81, "lower_mark_eV": -5.0, "upper_mark_eV": -0.6}, "Ru 4d": {"electrons_per_atom": 7.2, "centre_eV": -2.64, "lower_mark_eV": -4.9, "upper_mark_eV": -0.6}}, "states_at_the_fermi_level_per_eV_per_atom": 0.95, "mean_states_per_eV_per_atom_in_ranges_from_the_fermi_level": {"−1.5 to 0 eV": 1.23, "−0.3 to 0 eV": 1.02, "0 to 0.3 eV": 0.83, "0 to 1.5 eV": 0.56}, "shares_at_the_fermi_level_percent": {"Ru 4d": 71, "Ta 5d": 18, "the rest": 12}, "states_at_the_fermi_level_per_eV_per_atom_of_its_element": {"Ta 5d": 0.5, "Ru 4d": 1.0}}, "structure": {"cell": {"a": 3.908, "b": 12.121, "c": 3.788}, "sites": [["Ta", "4i", 0, 0.3461, 0], ["Ru", "2a", 0, 0, 0], ["Ru", "2c", 0.5, 0, 0.5], ["Ru", "4j", 0, 0.1641, 0.5]], "relaxed_in": "r²SCAN", "starting_structure": "a calculated one from the Open Quantum Materials Database"}, "ground_state": {"method": "r²SCAN", "program": "our DFT code", "energy_above_hull_meV_per_atom": 90, "magnetic_order": "none"}, "notes_on_the_results": {"notes": ["Within 1.5 eV of the Fermi level the density of states, per eV and atom and averaged over about 0.1 eV, is highest (1.56) at the lower end of that range. Within 1.5 eV of the Fermi level it is lowest (0.36) at +1.00 eV.", "The remaining notes are on the crystal's structure and ground state.", "Another structure of this formula, one from Alexandria in space group Pnma, lies 49 meV per atom below the crystal."]}, "run_times": {"this_property": ["Our DFT code, r²SCAN single point with density of states (6 atoms, 900 k-points, 5,508-point k-mesh for the density of states): 36 s on 16 vCPUs (Intel Xeon)."]}}